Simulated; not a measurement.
{"material": "amorphous Ta₃₈Ga₃₇Ti₂₅ oxide", "nominal_atomic_percent": {"Ga": 12.31, "O": 66.72, "Ta": 12.65, "Ti": 8.32}, "how_its_cells_were_made": "The learned potential PET-MAD-S 1.6 cooled 6 melts of about 96 atoms (starting temperature 3900 to 4300 K) at 86 to 95 K/ps, with its pressure corrected to DFT's, to 45% of their starting temperature, and then to 300 K in a few ps. VASP, in r²SCAN+rVV10 without spin, then relaxed each glass's atoms and volume at 0 K. Springs kept the hot anions from pairing. So fast a quench leaves more disorder than a real glass has, and the composition may really crystallise or unmix.", "cells": 6, "density": {"method": "The volume that VASP's r²SCAN+rVV10 gave after the learned potential's quench.", "known_error": "It was 4% from the measured density (root mean square) in 45 oxide glasses and dense films.", "g_per_cm3": 5.96}, "thermal_conductivity": {"method": "Calculated by the harmonic theory of Allen and Feldman, in r²SCAN+rVV10 without spin, by our plane-wave PAW DFT code. That relaxed each cell's atoms again at its volume, to 0.003 eV/Å, and found its force constants by perturbation theory, at 500 eV and Γ. They were interpolated to 4×4×4 wavevectors, with the long-ranged forces of the Born charges. A mode's diffusivity sums its couplings to the others by the heat flux, and we gave that sum's delta function a Gaussian's standard deviation of 1.1 to 1.2 meV, which is four spacings of the lower half of the modes. The modes have Bose–Einstein statistics, and the structure is frozen at every temperature. Anharmonicity, the long free paths of sound waves, any electrons' heat and a film's interfaces are left out.", "known_error": "It usually reads low, and it failed its check on films. For about 55 bulk oxide glasses at room temperature, it gave a median 0.8 of the measured value, and 0.65 to 1.1 for eight in ten. About a quarter of those were measured as diffusivities, which we multiplied by our own heat capacities. For 19 oxide and nitride films the median was 0.8 too, but that range was 0.5 to 1.6, and it predicted the changes between one laboratory's films no better than assuming none. In–Zn and In–Ga–Zn oxides read 0.45 to 0.75, and no oxide of Hf or Zr could be checked. Other temperatures are nearly unchecked, and the cold values can be much lower still, as Si₃N₄'s was at 100 K.", "numerical_tests": "In tests on three to fourteen oxide cells each, other k-points, a higher cutoff or HSE06 moved the value at 300 K by under 2%. Twice the atoms moved Al₂O₃'s by 2%, and SiO₂'s by −1 ± 8%. VASP's force constants, with our own sum, agreed within 3% in two cells.", "cautions": ["Some of these results are doubtful; see the notes after them."], "at_300_k_w_per_m_k": 0.772, "its_standard_error_over_the_cells": 0.02, "by_cell_at_300_k_w_per_m_k": {"1": 0.714, "2": 0.778, "3": 0.798, "4": 0.745, "5": 0.776, "6": 0.822}, "thermal_diffusivity_at_300_k_mm2_per_s": 0.327, "by_temperature_w_per_m_k": {"100 K": 0.391, "150 K": 0.533, "200 K": 0.637, "250 K": 0.715, "300 K": 0.772, "400 K": 0.848, "500 K": 0.892, "600 K": 0.919}, "notes_on_the_results": {"cautions": ["In cells 2 and 4, some interpolated modes away from Γ are imaginary, and are left out."]}}, "minimum_thermal_conductivity": {"method": "Cahill and Pohl's formula, for comparison, with the speeds of sound from Voigt's averages of VASP's r²SCAN+rVV10 elastic constants. For those a learned potential proposed how the ions follow a strain.", "known_error": "For about 75 oxides and nitrides, the value at 300 K was a median 1.0 times the measured one, and 0.7 to 1.6 for eight in ten. Such cells' Young's moduli average about a fifth under the measured ones, so the speeds are probably a tenth low.", "longitudinal_and_transverse_speeds_km_per_s": [4.55, 2.43], "at_300_k_w_per_m_k": 0.87, "at_high_temperature_w_per_m_k": 0.95}, "thermodynamics": {"method": "Our harmonic sums over the same r²SCAN+rVV10 modes of our DFT code, at constant volume.", "known_error": "They weren't checked against measurements. They leave out anharmonicity, expansion, the glass transition and the configurational entropy.", "heat_capacity_j_per_g_k": {"100 K": 0.164, "150 K": 0.246, "200 K": 0.31, "250 K": 0.359, "300 K": 0.396, "400 K": 0.445, "500 K": 0.474, "600 K": 0.492}, "vibrational_entropy_at_300_k_j_per_k_and_mole_of_atoms": 19.3, "zero_point_energy_mev_per_atom": 72.7}, "vibrations": {"method": "Our sums over the same harmonic r²SCAN+rVV10 modes and Allen–Feldman diffusivities of our DFT code, with the cells pooled. A participation ratio is 1 where all atoms share a mode's energy equally.", "known_error": "They weren't checked against measurements. In four cells of various glasses, VASP's wavenumbers agreed within about 5 cm⁻¹ (root mean square). So small a cell describes the lowest band poorly, and overstates a localised mode's participation ratio.", "columns": ["per cent of the modes", "their mean diffusivity in mm²/s", "per cent of the conductivity at 300 K", "their mean participation ratio at Γ", "per cent of the infrared intensity at Γ, by the Born charges of every cell"], "by_wavenumber_per_cm": {"0 to 100": [9.1, 0.553, 20.9, 0.25, 0.7], "100 to 200": [17.4, 0.372, 25.9, 0.38, 3.8], "200 to 300": [17.2, 0.314, 20.1, 0.42, 10.9], "300 to 400": [13.4, 0.263, 11.8, 0.38, 13.7], "400 to 500": [11.8, 0.218, 7.4, 0.29, 15.7], "500 to 600": [9.6, 0.211, 4.9, 0.22, 20.2], "600 to 700": [7.6, 0.27, 4.0, 0.21, 16.4], "700 to 800": [6.1, 0.312, 3.0, 0.22, 10.6], "800 to 900": [4.2, 0.294, 1.5, 0.18, 4.8], "900 to 1000": [3.2, 0.154, 0.5, 0.09, 3.1], "1000 to 1100": [0.2, 0.032, 0.0, 0.04, 0.1]}}, "dielectric_response": {"method": "Perturbation theory in r²SCAN+rVV10 by our DFT code, on a shifted 2×2×2 mesh, with the ions' part from the harmonic modes at Γ. One soft mode can dominate that part in a cell, so these are medians over every cell.", "known_error": "These weren't themselves checked against measurements. In 356 oxide cells both constants were a median 2% above those of a method in VASP, whose static constant erred by about 25% against measured oxides. That one was 1.6 to 1.8 times too high for five of nine films with much La or Zr, and only 0.4 to 0.6 of the four highest measured constants, those of Nb₂O₅, SrTa₂O₆, LaLuO₃ and a bismuth borate.", "electronic_dielectric_constant": 4.21, "static_dielectric_constant": 17.9, "mean_born_charges_e": {"Ga": 3.27, "O": -2.34, "Ta": 5.89, "Ti": 4.85}}, "run_times": ["r²SCAN+rVV10 relaxation, perturbation theory with a field and Allen–Feldman sums in our DFT code, 6 runs (96 to 97 atoms): 473 to 652 s each on 16 vCPUs (AMD EPYC)."]}